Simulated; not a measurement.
{"formula": "HfMn2Al10", "space_group": "Cmcm", "property": "Bader charges", "method": {"name": "r²SCAN, with Bader's analysis of an all-electron density by linearised augmented plane waves (LAPW), on the structure that was relaxed by PAW", "program": "The DFT code, after a first analysis in the DFT code", "known_error": "LAPW is used since a transition metal here has several Al neighbours, and the boundary between them is sensitive to the density near Al. We give no figure for LAPW's own error, and these values are for one functional, one volume and one k-mesh, and for its default basis. The DFT code warns that the density near some atoms is so flat that even a small error or strain could create a maximum there, and change an atom's charge by over 1 e."}, "notes": ["Sites are numbered by element in the order of the structure's list, and are given only where an element's atoms differ by 0.05 e or more.", "A Bader charge is not an oxidation state: in a salt it's usually smaller, and in an alloy it also counts how the atoms share the space.", "Our own script averages the atoms' charges, and gives any maximum of the density on a bond between two like atoms of a non-metal or metalloid to those atoms.", "Electrons between the atoms, as in an electride, count as an atom's unless the density has a maximum there.", "The values leave out spin–orbit coupling.", "The remaining notes are on the crystal's structure and ground state.", "r²SCAN can give a metal moments that are too large, or that the real one lacks, and can choose the wrong order."], "values": {"mean_charges_e": {"Hf": 1.33, "Mn": -3.51, "Al": 0.57}, "charges_of_unlike_sites_e": {"Al1": 0.89, "Al2": 0.42, "Al3": 0.52, "Al4": 0.4, "Al5": 0.61}, "mean_basin_volumes_Å3": {"Hf": 16.8, "Mn": 26.8, "Al": 12.9}}, "structure": {"cell": {"a": 8.878, "b": 10.101, "c": 8.895}, "sites": [["Hf", "4c", 0, 0.1369, 0.25], ["Mn", "8d", 0.25, 0.25, 0], ["Al", "8e", 0.2288, 0, 0], ["Al", "8f", 0, 0.1444, 0.5952], ["Al", "8f", 0, 0.3718, 0.0405], ["Al", "8g", 0.1549, 0.6308, 0.25], ["Al", "8g", 0.2224, 0.3628, 0.25]], "relaxed_in": "r²SCAN", "starting_structure": "a calculated one from the Alexandria database"}, "ground_state": {"method": "r²SCAN", "program": "dft", "energy_above_hull_meV_per_atom": 60, "magnetic_order": "antiferromagnetic"}, "notes_on_the_results": {"notes": ["No other run in this record confirms LAPW's figures.", "The LAPW run was spin-polarised, and its cell of 52 atoms ended with an absolute magnetisation of 22.75 μB, for the first analysis's 22.57."]}, "run_times": {"this_property": ["r²SCAN single point with Bader charges (52 atoms, 128 k-points, spin-polarised): 6.5 min on 16 vCPUs (AMD EPYC).", "r²SCAN all-electron LAPW single point with Bader charges (52 atoms, 128 k-points, spin-polarised): 11 min on 16 vCPUs (Intel Xeon).", "Together these used 4.8 vCPU-hours."]}}